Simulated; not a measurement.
{"formula": "LiTi2Cl6", "space_group": "C2/m", "property": "refractive index and optical absorption", "method": {"name": "r²SCAN+U+rVV10 by independent particles, moved to HSE06's gap, without excitons, local fields, phonons or spin–orbit coupling", "program": "dft", "known_error": "We have no test on magnets, and in our tests on 54 other crystals with direct gaps over 1.2 eV, it missed the refractive index measured below the gap by 3% on average."}, "notes": ["In a magnet one shift for all transitions is crude, and those within an ion's own shell, which colour many such crystals, are missing. Local fields would lower the index and the absorption most for light polarised perpendicular to its layers. In our tests on four layered semiconductors, that index less the one within the layers was 0.2 to 0.6 too high, so a large birefringence may be half the real one, and a small one many times too small or of the wrong sign.", "HSE06 can hold up moments and open a false gap in a compound that is really a metal, as many with one d electron or a mixed valence are.", "The onsets share the error of HSE06's gap. In our tests on 44 magnetic insulators of 3d metals, HSE06 missed the measured gap, mostly an edge of absorption, by 0.7 eV on average, and was usually too wide.", "Coordinates of k are in the reciprocal axes of the conventional cell.", "The remaining notes are on the crystal's structure and ground state.", "In our tests on five chlorides and bromides, the gap in r²SCAN with a U was up to 1.5 eV too narrow.", "r²SCAN+U+rVV10 can choose the wrong magnetic order, or give one to a crystal that really has none.", "A U can give moments to a compound with one d electron that really has none, as it does the metal SrVO₃, and VO₂, whose ions really pair.", "With a U, an order of the d orbitals can distort a crystal far more than it really does."], "caution": "Some of these results are doubtful; see the notes after them.", "structure": {"cell": {"a": 6.299, "b": 10.614, "c": 5.844, "beta": 90.09}, "sites": [["Li", "2a", 0, 0, 0], ["Ti", "4g", 0, 0.3413, 0], ["Cl", "4i", 0.3348, 0, 0.7518], ["Cl", "8j", 0.1681, 0.1684, 0.233]], "relaxed_in": "r²SCAN+U+rVV10 (U = 1.4 eV on Ti)", "starting_structure": "a calculated one from the Alexandria database"}, "values": {"refractive_index_at_long_wavelengths": 2.17, "electronic_permittivity": 4.88, "refractive_index_at_589_nm": 1.55, "refractive_index_at_589_nm_by_polarisation": {"along b": 0.85, "at 24° from c": 1.87, "at 25° from a": 1.93}, "birefringence_at_long_wavelengths": 0.895, "birefringence_at_589_nm": 1.076, "abbe_number": null, "onset_of_direct_absorption_at_1_per_μm_eV": 1.21, "onset_above_band_gap_eV": 0.0, "onset_of_direct_absorption_at_10_per_μm_eV": 1.23, "direct_absorption_at_589_nm_per_μm": 1.4, "efficiency_of_an_ideal_solar_cell_0.5_μm_thick_by_direct_absorption_percent": 25.0}, "ground_state": {"method": "r²SCAN+U+rVV10", "program": "dft", "energy_above_hull_meV_per_atom": 0, "magnetic_order": "ferromagnetic", "kind_of_order_is_decided_in_this_method": false}, "notes_on_the_results": {"notes": ["Every transition is moved up by 0.42 eV, which makes the least direct gap 1.21 eV, as in HSE06. That is also its band gap.", "The transition across r²SCAN+U+rVV10's least direct gap, at the zone-boundary point k = (0, 0, 0.5), is weak: its Kane energy 2|p|²/m is 0.22 eV, as a mean over polarisations. No transition at that point up to 3.0 eV higher has a mean Kane energy of 1 eV. But absorption is strong just above that gap, so the transition across the least direct gap doesn't describe the edge.", "Some polarisation reaches 1 per μm at 1.21 eV, and each has done so by 4.04 eV. But they don't all reach it at once until 4.20 eV.", "Up to 8 eV, the mean ε₂, smoothed by 0.1 eV, has peaks of 9.0 at 1.3 eV, 0.18 at 2.5 eV, 0.37 at 4.2 eV and 4.5 at 7.1 eV.", "Light of 589 nm lies above the direct gap, so the index there is the real part of a complex one, which we haven't tested and which can change fast with the wavelength. The mean index rises by 0.4111 from 656 to 486 nm, for an Abbe number of 1.4, which doesn't count, since the crystal absorbs at or near those wavelengths.", "The mean indices, the absorption, its onsets and the efficiency are from n and k averaged over the three principal polarisations, whose permittivities are the eigenvalues of the complex tensor. The electronic permittivity is the mean of those eigenvalues in the static limit, and so needn't be the mean index squared. At 589 nm the three polarisations have indices of 0.85, 1.88 and 1.93, and coefficients 4πk/λ of 3.8, 0.15 and 0.41 per μm. The onsets that are given for single polarisations are for linear ones, which needn't be these. Where the polarisations differ much, a real film or powder can be far from their mean, depending on its grains' size and orientation.", "Sunlight (AM1.5G) offers 39.7 mA/cm² above the band gap of 1.21 eV, of which a film 500 nm thick on a mirror, with no reflection at its front, absorbs 30.0. With only the radiative loss of a perfect absorber with that gap, a film's efficiency would be 25.0%.", "At photon energies where a polarisation has a negative ε₁ and an ε₂ under 0.05, it reflects light and hardly absorbs it, so its k counts as zero in the absorption, the onsets and the efficiency. That holds for a uniform film, and for these smeared lines, which have no far tails. Lines with tails could absorb much of that light, and so could a film of very fine grains, unless all three ε₁ are negative. Counting that k would raise the efficiency from 25.0 to 27.2%. Part of the solar current comes from photon energies at which a polarisation has a negative ε₁, and a flat face would reflect over 90% of its light. Leaving those k out would lower the efficiency from 25.0 to 21.8%.", "The remaining notes are on the crystal's structure and ground state.", "The crystal's relaxation began in space group P-31m with 9 atoms in the primitive cell, and didn't keep that symmetry.", "The magnetic order is undecided, since the lowest states are too close to rank with confidence."]}, "run_times": {"this_property": ["HSE06 single point with band energies, 2 runs (9 atoms, 36 k-points, bands at 7 k-points, spin-polarised): 16 to 24 s each on 16 vCPUs (AMD EPYC).", "PBEsol+U single point, 2 runs (9 atoms, 3×3×3 k-mesh, spin-polarised): 6 to 11 s each on 4 vCPUs (Intel Xeon).", "PBEsol+U search for the lowest filling of the orbitals (9 atoms, 3×3×3 k-mesh, spin-polarised, light settings): 67 s on 4 vCPUs (AMD EPYC).", "r²SCAN+U+rVV10 single point with independent-particle optics (9 atoms, 288 k-points, 84 bands, k·p interpolation between the k-points, spin-polarised): 32 s on 16 vCPUs (AMD EPYC).", "r²SCAN+U+rVV10 single point with independent-particle optics (9 atoms, 288 k-points, 1 k-point for the optics, 24 empty bands, spin-polarised): 50 s on 16 vCPUs (AMD EPYC).", "Together these used 38 vCPU-minutes."]}}